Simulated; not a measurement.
{"formula": "CaLaIr4Si4", "space_group": "P4/mmm", "property": "orbital make-up of the electronic states", "method": {"name": "r²SCAN, with Löwdin's projections of the states", "program": "our DFT code", "known_error": "In our tests on 61 crystals, our DFT code and VASP agreed within 0.05 eV on a centre and 1 point on a share nine times in ten, but another choice of orbitals often changes a share by 10 to 60% of itself, and typically moves a centre by 0.1 eV, or by 0.3 for an early metal's d and 0.7 for a metal's p."}, "notes": ["Our DFT code projects the states on free atoms' orbitals, made orthogonal by Löwdin's method, and our own script averages over energy, so counts and shares are approximate.", "A shell's centre is the mean energy of the middle 80% of its filled states, over all its element's atoms, and its marks are the means around their 10% and 90% points. Its count includes its share of the bonds, so a formally empty shell has one too.", "Energies are from the Fermi level, and states are counted down to −12 eV, or −17 for La 5d and Si 3p. A shell may have gaps between its marks, so its centre is a mean and needn't be a level. Weight in a distant band can pull a mark far out, and the centre too.", "Densities of states are of both spins, and are converged to about 5%, except beside narrow peaks and in dips. Those at the Fermi level are averaged over about 0.1 eV, so beside a steep edge they take in its tail.", "The rest of the states lies in shells that aren't named, such as most elements' outer s, or in no orbital, as between the atoms. Most metals' empty p shells aren't projected on, so their neighbours' counts and shares take in part of that weight.", "The empty d shell of Ca is projected on for the shares, and not for the counts.", "The d shells of Ca and La are wide enough to take in part of the neighbours' states, so their weight in the filled states and at the Fermi level can be too high.", "The f shell of La is empty in the free atom, so its count is mixed in from other states, and its weight in the filled states and at the Fermi level depends much on the projection.", "These states are calculated without spin–orbit coupling, which would split Ir 5d."], "values": {"filled_shells": {"La 5d": {"electrons_per_atom": 2.3, "centre_eV": -3.27, "lower_mark_eV": -8.5, "upper_mark_eV": -0.4}, "La 4f": {"electrons_per_atom": 0.2, "centre_eV": -2.47, "lower_mark_eV": -6.0, "upper_mark_eV": -0.3}, "Ir 5d": {"electrons_per_atom": 8.1, "centre_eV": -3.7, "lower_mark_eV": -6.3, "upper_mark_eV": -1.7}, "Si 3p": {"electrons_per_atom": 2.9, "centre_eV": -4.34, "lower_mark_eV": -7.2, "upper_mark_eV": -1.3}}, "states_at_the_fermi_level_per_eV_per_atom": 0.31, "mean_states_per_eV_per_atom_in_ranges_from_the_fermi_level": {"−1.5 to 0 eV": 0.38, "−0.3 to 0 eV": 0.34, "0 to 0.3 eV": 0.31, "0 to 1.5 eV": 0.49}, "shares_at_the_fermi_level_percent": {"Ir 5d": 29, "Si 3p": 21, "La 5d": 21, "Ca 3d": 9, "La 4f": 2, "the rest": 17}, "states_at_the_fermi_level_per_eV_per_atom_of_its_element": {"Ca 3d": 0.29, "La 5d": 0.66, "La 4f": 0.073, "Ir 5d": 0.22, "Si 3p": 0.17}}, "structure": {"cell": {"a": 4.109, "c": 10.166}, "sites": [["Ca", "1a", 0, 0, 0], ["La", "1d", 0.5, 0.5, 0.5], ["Ir", "4i", 0, 0.5, 0.2454], ["Si", "2g", 0, 0, 0.3659], ["Si", "2h", 0.5, 0.5, 0.1218]], "relaxed_in": "r²SCAN", "starting_structure": "a calculated one, made by putting other elements into a structure from the Materials Project or the Crystallography Open Database and relaxing it with the learned potential PET-OMat"}, "ground_state": {"method": "r²SCAN", "program": "our DFT code", "energy_above_hull_meV_per_atom": 4, "magnetic_order": "none"}, "notes_on_the_results": {"notes": ["Within 1.5 eV of the Fermi level the density of states, per eV and atom and averaged over about 0.1 eV, is highest (0.90) at +1.20 eV. Within 1.5 eV of the Fermi level it is lowest (0.27) at −0.45 eV."]}, "run_times": {"this_property": ["Our DFT code, r²SCAN single point with density of states, 2 runs (10 atoms, 324 k-points, 1,792-point k-mesh for the density of states): 16 s each on 16 vCPUs (AMD EPYC).", "Of these, the runs added for the analysis of the shells (methods run: r²SCAN) used 4.3 vCPU-minutes.", "Of these, the runs added for the analysis of the Fermi level (methods run: r²SCAN) used 4.3 vCPU-minutes.", "A calculation may also rest on runs that weren't added for it."]}}